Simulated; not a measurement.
{"formula": "CoSi2", "space_group": "Fm-3m", "property": "sound speeds, the Debye temperature, and rough estimates of the thermal conductivity", "method": {"name": "Christoffel's equation for sound, starting from the crystal as relaxed in vdW-DF3-opt2", "program": "VASP 6.6.1", "run_in": "vdW-DF3-opt2", "by_quantity": ["Debye temperature, longitudinal speed of sound, transverse speed of sound: vdW-DF3-opt2, from the elastic constants"], "in_general": "The elastic constants, from strained cells in the ground state's own method, give the speeds and the Debye temperature. Cahill's model gives the conductivity of a glass, and Slack's formula a rough one for the crystal, with no scattering calculated and the anharmonicity guessed from Poisson's ratio. In our test on 51 measured crystals, with r²SCAN's elastic constants, Slack's was typically off by a factor of 2.6, either way. The ground state's own program gives the stresses. Our own scripts fit the elastic constants to them, and apply the published formulas."}, "structure": {"cell": {"a": 5.342}, "sites": [["Co", "4a", 0, 0, 0], ["Si", "8c", 0.25, 0.25, 0.25]], "relaxed_in": "vdW-DF3-opt2", "starting_structure": "a measured one from the Crystallography Open Database"}, "values": {"longitudinal_sound_speed_of_a_polycrystal_in_km/s": 7.41, "shear_sound_speed_of_a_polycrystal_in_km/s": 3.69, "Debye_mean_of_the_sound_speeds_in_km/s": 4.12, "highest_sound_speed_in_any_direction_in_km/s": 7.76, "lowest_sound_speed_in_any_direction_in_km/s": 3.05, "acoustic_impedance_of_a_polycrystal_in_MRayl": 37.2, "Debye_temperature_from_the_elastic_constants_in_K": 526, "least_lattice_thermal_conductivity_at_300_K_by_Cahill's_model_in_W/(m_K)": 1.21, "lattice_thermal_conductivity_at_300_K_by_Slack's_formula_in_W/(m_K)": null}, "notes_on_the_results": {"notes": ["Sound, from the elastic constants by VASP's vdW-DF3-opt2: in a polycrystal 7.41 km/s lengthwise and 3.69 in shear, from a bulk modulus of 184 GPa, a shear modulus of 68.5 GPa and a density of 5.01 g/cm³. Its acoustic impedance is 37.2 MRayl.", "The three waves' speeds in km/s are 7.01, 4.20 and 4.20 along a. Over all directions they range from 3.05 to 7.76.", "Debye temperature: 526 K, from a mean speed of 4.12 km/s, which is over the single crystal's directions and weights the slowest waves most.", "Cahill's model gives 1.21 W/(m K) at 300 K for the conductivity that its lattice would have as a glass, which is roughly the least that it could have.", "In vdW-DF3-opt2 it is a metal, whose electrons carry and scatter heat, so Slack's estimate is left out."]}, "run_times": {"this_calculation": ["The learned potential PET-OMat, finite-difference Hessian to precondition DFT's relaxation, 2 runs (3 atoms): 10 s each on 4 vCPUs (AMD EPYC).", "VASP, vdW-DF3-opt2 relaxation in a fixed cell for the elastic constants, 2 runs (3 atoms, 20×20×20 k-mesh, 3 steps): 3.0 to 4.8 min each on 16 vCPUs (AMD EPYC).", "Together these used 2.1 vCPU-hours."]}}